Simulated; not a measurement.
{"material": "amorphous Ge₃₅As₂₄Se₄₁", "family": "selector and phase-change alloys", "design": {"base": "Se", "second": "Ge", "second_percent": 35, "third": "As", "third_percent": 24, "fourth": null, "fourth_percent": 0}, "nominal_atomic_percent": {"As": 24.0, "Ge": 35.0, "Se": 41.0}, "method": "One cell of this glass, which learned potentials quenched from the melt and DFT then relaxed. One cell's values scatter about the glass's. The melts were cooled under a load, which was chosen to bring six trial glasses near their measured densities. So fast a quench leaves more disorder than a real glass has, and the composition may really crystallise or unmix. VASP then calculated the cells in r²SCAN+rVV10 at one k-point, without spin. A cell counts as relaxed if no force is over 0.15 eV/Å. A learned potential proposes how the ions follow a strain or a field, and directions in which it slides are pinned. That can leave one cell's modulus a fifth too high. The moduli are Voigt's averages, an upper bound. Neighbours are counted within 0.4 Å of the sum of their covalent radii but not across four-membered rings, and their means are over the atoms. The mean bond length averages each kind of bond's median. The formation energy is from the elements' crystals and molecules, whose runs had their own cutoff and k-meshes, with no correction. The electrons' responses are plain r²SCAN's. The spectrum is of independent electrons on a finer mesh, with the empty bands raised by HSE06's shift. Tauc's line is fitted where α is 100,000 to 400,000 per cm. The index is at 1550 nm, from that spectrum alone. The index leaves out the defects' absorption, below the Tauc gap or under 0.25 eV in r²SCAN. A nearly gapless cell's index can be a fifth from the others'.", "check_against_measurements": {"summary": "Against measurements on chalcogenide films and glasses, this method's mean error, and its root-mean-square error in a change, were: density 3% low and 4% (32 cases, and 1 with no value); Young's modulus 14% low and 20% (32 cases); index 7% high and 11% (18 cases); dielectric constant κ 4% high and 24% (8 cases, and 2 with no value); Tauc gap 22% low and 29% (27 cases). Over amorphous materials of all sorts, they were 1% high and 2% for 50 bond lengths, and 1% high and 13% for 53 coordination numbers. Between like materials the Tauc gap did no better than predicting no change. There were too few cases to judge dielectric constant κ. No formation energy or thermal conductivity was compared.", "properties": {"density": {"bar": "met", "least_change_taken_as_resolved": "10%"}, "Young's modulus": {"bar": "missed, with an error in a change of 20%, against a bar of 13% and 44% for predicting no change", "least_change_taken_as_resolved": "22%"}, "refractive index": {"bar": "missed, with an error in a change of 11%, against a bar of 3.5% and 22% for predicting no change", "least_change_taken_as_resolved": "13%"}, "mean bond length": {"bar": "missed, with an error in a change of 2.7% among films, against a bar of 2% and 22% for predicting no change", "least_change_taken_as_resolved": "4%"}, "mean coordination number": {"bar": "missed, with an error in a change of 13% (15% among films), against a bar of 10% and 69% for predicting no change", "least_change_taken_as_resolved": "17%"}}, "failed": {"Tauc gap, between like materials": "an error in a change of 29%, against a bar of 9% and 24% for predicting no change"}}, "atoms_in_the_cell": {"As": 24, "Ge": 35, "Se": 41}, "density_g_per_cm3": 4.758, "youngs_modulus_gpa": 28.763, "mean_coordination": 2.94, "mean_bond_length_angstrom": 2.444, "formation_energy_ev_per_atom": -0.077, "bulk_modulus_gpa": 23.493, "shear_modulus_gpa": 11.097, "failures": [], "structure_from_the_learned_potential": {"cubic_cell_side_angstrom": 13.781, "positions_angstrom": {"As": [[12.885, 11.897, 2.553], [11.416, 5.14, 4.025], [0.952, 7.888, 12.316], [1.308, 12.408, 9.125], [12.537, 8.761, 11.525], [6.292, 6.115, 8.879], [6.866, 11.592, 10.842], [9.54, 12.215, 3.441], [12.106, 11.212, 11.755], [11.773, 8.602, 0.838], [11.918, 13.486, 6.154], [3.113, 9.251, 7.916], [7.302, 4.435, 10.444], [0.538, 0.395, 5.915], [10.434, 1.352, 4.984], [10.91, 12.999, 1.544], [9.079, 11.258, 9.779], [11.442, 10.85, 4.312], [0.232, 5.549, 11.975], [1.83, 10.076, 9.773], [11.832, 0.434, 8.592], [10.671, 8.77, 3.067], [10.686, 6.696, 5.883], [2.636, 1.521, 0.488]], "Ge": [[11.106, 1.441, 2.494], [9.068, 2.265, 12.641], [4.545, 0.413, 13.039], [3.818, 10.74, 5.997], [7.652, 0.084, 5.458], [13.45, 8.979, 9.285], [5.679, 5.327, 13.642], [1.899, 9.271, 3.849], [5.279, 9.781, 9.374], [2.107, 7.304, 6.724], [3.152, 3.283, 3.656], [3.334, 1.554, 9.183], [8.775, 8.744, 7.463], [4.429, 6.424, 10.496], [6.298, 9.867, 2.894], [0.594, 5.359, 9.544], [6.596, 3.915, 3.216], [0.33, 0.152, 3.375], [6.383, 8.54, 13.134], [9.76, 13.627, 9.762], [12.714, 12.082, 9.423], [9.626, 4.79, 9.676], [7.229, 11.797, 13.27], [5.487, 1.23, 6.531], [6.297, 0.028, 9.898], [11.574, 5.875, 11.977], [0.038, 2.796, 6.404], [0.389, 7.862, 0.952], [0.014, 5.766, 3.95], [11.547, 3.357, 5.694], [10.146, 4.639, 7.239], [5.123, 0.334, 2.856], [8.374, 6.285, 5.18], [1.561, 13.026, 11.502], [8.772, 10.174, 2.281]], "Se": [[10.297, 6.982, 10.309], [7.131, 8.231, 5.694], [10.947, 6.355, 0.469], [4.324, 8.628, 11.448], [5.449, 10.629, 0.612], [6.012, 12.172, 4.14], [3.73, 12.185, 12.04], [5.143, 1.779, 11.122], [4.744, 3.081, 7.875], [4.676, 13.254, 8.195], [0.209, 11.82, 13.047], [1.583, 11.304, 4.95], [3.877, 8.421, 4.804], [1.556, 4.428, 5.43], [1.045, 5.696, 1.817], [9.183, 10.542, 13.695], [7.267, 8.206, 9.531], [8.057, 1.25, 8.87], [10.281, 0.169, 12.065], [9.922, 2.965, 1.099], [8.151, 11.146, 7.575], [7.685, 5.77, 12.405], [0.12, 3.123, 8.826], [0.026, 8.059, 4.73], [1.356, 1.513, 12.225], [3.661, 1.094, 4.895], [2.218, 13.365, 1.879], [1.997, 9.508, 1.526], [3.879, 4.83, 12.165], [13.357, 6.919, 8.036], [6.826, 0.251, 0.183], [4.903, 4.733, 4.597], [5.702, 3.314, 1.076], [8.258, 5.567, 2.916], [5.246, 7.232, 1.119], [10.993, 3.585, 11.274], [2.862, 5.654, 8.858], [7.896, 4.296, 6.463], [7.363, 1.611, 3.452], [12.07, 10.332, 7.933], [13.37, 2.2, 2.396]]}}, "structure_relaxed_by_dft": {"cubic_cell_side_angstrom": 13.829, "positions_angstrom": {"As": [[12.95, 11.99, 2.634], [11.764, 5.426, 4.143], [0.881, 8.09, 12.304], [1.354, 12.46, 9.136], [12.524, 8.873, 11.425], [6.131, 6.054, 8.956], [6.83, 11.609, 10.81], [9.603, 12.357, 3.37], [12.06, 11.319, 11.584], [11.813, 8.793, 0.824], [11.749, 13.578, 6.056], [3.022, 8.92, 7.885], [7.276, 4.408, 10.46], [0.337, 0.279, 6.029], [10.44, 1.647, 5.016], [11.064, 13.169, 1.538], [9.032, 11.278, 9.768], [11.437, 10.952, 4.347], [0.134, 5.727, 12.06], [1.817, 10.028, 9.675], [11.763, 0.435, 8.487], [10.705, 8.886, 3.044], [10.759, 6.873, 5.905], [2.603, 1.598, 0.456]], "Ge": [[11.159, 1.561, 2.56], [9.084, 2.286, 12.665], [4.492, 0.416, 13.067], [4.265, 10.148, 5.986], [8.008, 13.755, 5.343], [13.441, 8.997, 9.173], [5.677, 5.306, 13.774], [1.971, 9.409, 3.828], [4.997, 9.671, 9.409], [1.817, 7.112, 6.347], [3.063, 3.146, 4.07], [3.374, 1.861, 8.744], [8.66, 8.793, 7.428], [4.311, 6.287, 10.659], [6.37, 9.889, 2.889], [0.518, 5.317, 9.646], [6.626, 3.812, 3.282], [0.328, 0.219, 3.457], [6.399, 8.54, 13.149], [9.747, 13.641, 9.787], [12.782, 12.16, 9.298], [9.616, 4.892, 9.691], [7.233, 11.881, 13.231], [5.8, 1.058, 6.515], [6.214, 0.016, 9.921], [11.524, 6.114, 12.041], [0.085, 2.71, 6.632], [0.344, 8.023, 0.927], [0.429, 5.983, 4.204], [11.778, 3.567, 5.724], [10.273, 4.792, 7.269], [5.207, 0.074, 2.947], [8.47, 6.359, 5.114], [1.543, 13.031, 11.541], [8.803, 10.296, 2.235]], "Se": [[10.198, 7.12, 10.343], [7.123, 8.289, 5.537], [10.896, 6.58, 0.477], [4.234, 8.513, 11.55], [5.523, 10.681, 0.607], [6.206, 12.061, 4.341], [3.641, 12.156, 12.276], [4.999, 1.733, 11.105], [5.347, 3.006, 7.892], [4.658, 13.326, 8.152], [0.02, 11.914, 13.016], [2.37, 11.443, 4.871], [3.744, 8.018, 4.567], [2.225, 3.67, 6.392], [0.98, 5.938, 1.788], [9.246, 10.766, 13.723], [7.1, 8.189, 9.477], [8.048, 1.25, 8.992], [10.383, 0.241, 12.048], [9.931, 2.988, 1.09], [8.084, 11.217, 7.55], [7.643, 5.746, 12.468], [13.547, 3.13, 9.056], [0.004, 8.456, 4.789], [1.33, 1.497, 12.232], [3.867, 0.892, 4.974], [2.155, 13.486, 1.859], [1.903, 9.734, 1.508], [3.801, 4.789, 12.423], [13.329, 6.851, 8.055], [6.809, 0.283, 0.078], [4.968, 4.669, 4.662], [5.676, 3.282, 1.155], [8.369, 5.392, 2.933], [5.354, 7.265, 1.172], [10.957, 3.799, 11.407], [2.818, 5.393, 9.025], [7.987, 4.498, 6.551], [7.384, 1.465, 3.388], [12.136, 10.418, 7.794], [13.437, 2.324, 2.576]]}}, "run_times": ["melt and quench on a learned NEP in LAMMPS, and an anneal on PET-MAD-S 1.6, 6 runs (100 atoms): 1,101 to 1,367 s each on 4 vCPUs (AMD EPYC).", "r²SCAN+rVV10 relaxation in VASP, 6 runs (100 atoms): 531 to 1,602 s each on 16 vCPUs (AMD EPYC, Intel Xeon).", "r²SCAN response to a field in VASP, 4 runs (100 atoms): 1,903 to 8,130 s each on 16 vCPUs (AMD EPYC).", "r²SCAN+rVV10 force constants in VASP, 3 runs (100 atoms): 589 to 671 s each on 16 vCPUs (AMD EPYC).", "r²SCAN+rVV10 elastic constants in VASP, 6 runs (100 atoms): 697 to 1,219 s each on 16 vCPUs (AMD EPYC, Intel Xeon).", "HSE06 levels in VASP, 4 runs (100 atoms): 166 to 264 s each on 16 vCPUs (AMD EPYC).", "r²SCAN optical spectrum in VASP, 4 runs (100 atoms): 421 to 676 s each on 16 vCPUs (AMD EPYC, Intel Xeon).", "r²SCAN+rVV10 force constants in VASP, with no result: 452 s on 16 vCPUs (AMD EPYC)."]}